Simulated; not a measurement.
{"fragment": "CH3CCHC", "formula": "C4H4", "face": "ScSi(010)", "about": "Part of a network of reactions for the thermal atomic layer deposition of ScSi on itself. The slab was cut from the crystal at rev-vdW-DF2's lattice (a = 3.975, b = 9.870, c = 3.658 Å), and is 7.6 Å thick, with its lowest 50% of atoms held and Sc and Si outermost. In rev-vdW-DF2 it had the lowest surface energy of 26 endings of 9 low-index faces that aren't polar, each in its smallest cell, at chemical potentials midway between those of the film's equilibria with its two neighbouring solids. In rev-vdW-DF2's tests of this slab with Cl, CO and an adatom, a finer k-mesh than the energies' moved an energy of adsorption by up to 0.01 eV (0.6%), a wider cell (where the site was the same) by 0.007 eV (0.3%), and more held layers by 0.02 eV (1.1%), where the percentages are of those energies' mean size. Its low work function can bring the program's warning of density in the vacuum, but 7.5 Å more vacuum moved the energies of HN(CH₃)₂, CH₃ and Br by at most 0.001 eV (0.1% of their binding).", "method": "Plane-wave PAW DFT. rev-vdW-DF2 made the structures and vibrations, from starts that learned potentials proposed, and r²SCAN+rVV10, optB88-vdW and RPBE are single points on those structures. optB88-vdW is close kin to rev-vdW-DF2, so their agreement shows little, and RPBE has no dispersion, so it binds large fragments too weakly. A star marks what is adsorbed. Each fragment is alone in its cell on a clean face, where a film that grows is crowded and rough. Energies are electronic, with no zero-point energy unless they say so. The slab is Sc32Si32, with its lowest 32 atoms held, in a cell of 1.16 nm² by 25 Å, with a dipole correction. Its k-mesh is 2×2 shifted for structures and 3×3 for energies, which are extrapolated from a Gaussian smearing of 0.2 eV. Each energy had a search for lower electronic states. rev-vdW-DF2's also tested for a magnet, and the other methods have spin only where it found one. Free molecules and solids were relaxed in rev-vdW-DF2 too, in cells and meshes of their own, and each method has one cutoff for them and the slab. Atoms count as bonded within 1.22 times the sum of their covalent radii plus 0.1 Å, and hollows of different stacking aren't told apart. Wavenumbers are with the slab held still, so by the reduced mass the stretch of a bond to one of its atoms is too low, by up to about half where that atom is much the lighter.", "search": "The learned potential PET-MAD relaxed 112 starts, which were made by docking it at random sites. It then tried 64 changes to the lowest. Another learned potential relaxed 144 more starts. DFT relaxed 5 of the proposed structures.", "known_errors": ["Against 9 binding energies of H, O and small molecules on Ru, Rh and Ir, derived from measurements, the mean absolute error was 0.33 eV (29% of the mean size) in rev-vdW-DF2, 0.49 (43%) in r²SCAN+rVV10, 0.33 (29%) in optB88-vdW and 0.29 (25%) in RPBE. In rev-vdW-DF2, all of them were too strong. RPBE's error is mostly that of NH₃ and two alkanes, which it binds too weakly or not at all. In rev-vdW-DF2, 7 differences between them of over 0.2 eV (0.61 on average) were 25% off, and 100% had the right sign. So rev-vdW-DF2 missed our pass mark (0.2 eV and 25%, with differences under 50% off and 85% right in sign). Trends between faces are barely tested. No measured case had a halogen, a precursor or a large ligand, or was on Mo or a compound.", "A random 75 early fragments were searched again, about three times as hard and from another seed. In rev-vdW-DF2 that found a state over 0.1 eV lower (3% of a mean formation energy) in 6 of them, by at most 0.8 eV. The larger ones among them had had about 50 to 65 starts on PET-MAD, where later ones have 112."], "first_starts_that_became_something_else_on_PET-MAD": {"cyclo[C(CH3)CCH]*": 9}, "formation_energy_eV": {"reaction": "4 CH4(g) → CH3CCHC* + 6 H2(g)", "rev-vdW-DF2": 4.06, "r²SCAN+rVV10": 4.55, "optB88-vdW": 3.9, "RPBE": 5.17, "range": "1.27 eV, 29% of their mean size (0.65 eV without RPBE)", "signs": "agree"}, "in_rev-vdW-DF2": {"bonded": "C to 2 Sc and 1 Si; C to 2 Sc", "bonds_to_the_slab_Å": {"C1–Si(s)": [1.9], "C1–Sc(s)": [2.31, 2.31], "C4–Sc(s)": [2.34, 2.34]}, "own_bonds_Å": {"C1–C2": 1.44, "C2–H3": 1.11, "C2–C4": 1.39, "C4–C5": 1.52, "C5–H6": 1.11, "C5–H7": 1.11, "C5–H8": 1.11}, "bader_charge_e": -2.21, "bader_charges_e": {"C1": -1.43, "C2": -0.1, "H3": -0.01, "C4": -0.61, "C5": 0.02, "H6": -0.03, "H7": -0.03, "H8": -0.02}, "work_function_eV": {"clean": 2.93, "with_it": 3.23}, "d_band_centre_of_the_bonded_atoms_when_clean_eV": 1.38, "largest_move_of_a_slab_atom_Å": 0.36, "wavenumbers_cm-1": "82 120 127 185 193 265 348 349 496 605 908 916 1006 1036 1115 1235 1345 1388 1411 1432 2846 2872 2910 2930", "poses_and_their_eV_above_it_on_the_structures_mesh": [["C to 2 Sc and 1 Si; C to 2 Sc", 0.0], ["C to 2 Sc and 1 Si; C to 1 Sc; C to 2 Sc", 0.3], ["C to 4 Sc and 1 Si; C to 2 Sc (×2)", 0.36]], "structure_Å": "C1 0.00 0.00 1.02; C2 0.74 -0.69 2.05; H3 0.46 -0.44 3.09; C4 1.76 -1.62 1.84; C5 2.45 -2.26 3.03; H6 2.36 -3.36 3.02; H7 3.54 -2.06 3.04; H8 2.04 -1.91 3.99; Si(s) 0.46 -0.43 -0.77; Sc(s) 0.20 2.11 0.09; Sc(s) -2.09 -0.37 0.09; Sc(s) 0.81 -2.96 0.17; Sc(s) 3.01 -0.56 0.17"}, "run_times": ["a search for a fragment's poses with the learned potential PET-MAD (72 atoms): 710 s on 16 vCPUs (Intel Xeon).", "relaxations with a learned potential, and not DFT (72 atoms): 29 s on one shared H100.", "rev-vdW-DF2 relaxation of a slab, 6 runs (64 to 72 atoms): 66 to 226 s each on 16 vCPUs (AMD EPYC, Intel Xeon).", "rev-vdW-DF2 single point on a slab, with a search for lower electronic states, 3 runs (64 to 72 atoms): 26 to 319 s each on 16 vCPUs (AMD EPYC, Intel Xeon).", "r²SCAN+rVV10 single point on a slab, with a search for lower electronic states, 2 runs (64 to 72 atoms): 99 to 208 s each on 16 vCPUs (AMD EPYC, Intel Xeon).", "optB88-vdW single point on a slab, with a search for lower electronic states, 2 runs (64 to 72 atoms): 34 to 63 s each on 16 vCPUs (AMD EPYC, Intel Xeon).", "RPBE single point on a slab, with a search for lower electronic states, 2 runs (64 to 72 atoms): 48 to 52 s each on 16 vCPUs (Intel Xeon).", "rev-vdW-DF2 force constants of an adsorbate by finite differences in the DFT code, 2 runs (72 atoms): 319 to 535 s each on 16 vCPUs (AMD EPYC, Intel Xeon)."]}